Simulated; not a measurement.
{"formula": "Cu2GaAlTe4", "space_group": "I-4", "property": "point defect", "of": {"defect": "Co on Cu's site", "site": ["Cu", "2c", 0, 0.5, 0.25]}, "method": {"name": "r²SCAN+rVV10 supercell at one k-point, searched from several starting structures in PBEsol, corrected for its size, and set against HSE06's band edges", "program": "VASP 6.6.1, with our DFT code for the band edges and the permittivity, and pydefect 0.10.1 for the correction", "known_error": "Twenty-nine levels of Ti to Cu, nearly all in tetrahedral semiconductors, were 0.2 eV from measured ones on average, but both in gaps of over 3.5 eV were 0.8 too high; formation energies were 0.5 eV off for Schottky and Frenkel pairs, nearly all in halides, and a like calculation of neutral oxygen vacancies was 0.8 eV off."}, "notes": ["Charges from +4 to −2 were calculated, in a supercell of 48 atoms whose images lie 11.2 Å apart. There, at one mean-value k-point, away from Γ, VASP relaxed 32 defect structures with PBEsol, and then, with r²SCAN+rVV10, the best at each charge that the defect held. A relaxation stops, often at its first step in the second functional, once it is predicted to gain under 4 meV more in the first or 8 meV in the second, and that gain is counted. One that runs out of steps may have up to 50 meV left. The size correction (after Kumagai and Oba) uses a static permittivity of 11.4 to 12.0 by axis. Of two sites it is on the one that is lowest at a charge of +2, by 0.04 eV in PBEsol. Its other charges were started only there, and on another site its levels may differ.", "Where Co has a partly filled d or f shell, its levels are less sure, since r²SCAN misplaces such a shell.", "Only the nearest neighbours are listed, so longer bonds may be left out.", "The remaining notes are on the crystal's structure and ground state.", "r²SCAN+rVV10 puts Cu's and Ag's filled d levels too high, so such a compound's gap is typically 0.6 to 1.1 eV too narrow, and can close.", "With spin–orbit coupling a gap in r²SCAN+rVV10 is usually too narrow, so it needn't be nearer the real one than the gap without."], "caution": "Some of these results are doubtful; see the notes after them.", "structure": {"cell": {"a": 6.009, "c": 11.95}, "sites": [["Cu", "2a", 0, 0, 0], ["Cu", "2c", 0, 0.5, 0.25], ["Ga", "2b", 0, 0, 0.5], ["Al", "2d", 0, 0.5, 0.75], ["Te", "8g", 0.2395, 0.2497, 0.1253]], "relaxed_in": "r²SCAN+rVV10", "starting_structure": "a calculated one from the Open Quantum Materials Database"}, "values": {"host_band_gap_eV": 1.59, "stable_charges": [1, 0], "transition_levels": [{"charges": "+1/0", "above_valence_band_eV": 0.49, "below_conduction_band_eV": 1.1}], "formation_energy_with_fermi_level_at_valence_band_top_eV": {"+1": 0.12, "0": 0.61, "-1": 2.35, "-2": 4.42}, "formation_energy_with_fermi_level_in_mid_gap_eV": 0.61, "growth_for_these_energies": {"favours_the_defect": "most", "chemical_potentials_from_elements_at_0_K_eV": {"Co": -0.1, "Cu": -0.15}, "in_equilibrium_with": ["solid CuGaTe₂ from the Materials Project", "solid CoAl from the Materials Project", "solid CoTe₂ from the Materials Project", "solid CuAl₅Te₈ (structure by analogy)"]}, "unpaired_electrons": {"+1": 3, "0": 2}, "capture_of_a_carrier": {"charge_before": 1, "captures": "electron", "zero_phonon_line_eV": 1.1, "relaxation_energy_eV": 0.14, "mean_phonon_energy_meV": 20, "huang_rhys_factor": 7.1, "classical_barrier_to_nonradiative_capture_eV": 1.67, "emission_peak_if_radiative_eV": 0.96, "emission_width_at_300_K_eV": 0.2}}, "ground_state": {"method": "r²SCAN+rVV10", "program": "our DFT code", "energy_above_hull_meV_per_atom": 1, "magnetic_order": "none"}, "notes_on_the_results": {"notes": ["Aligned by the mean electrostatic potential, HSE06's valence-band top lies 0.43 eV below r²SCAN+rVV10's, and its conduction-band bottom 0.18 eV above r²SCAN+rVV10's, whose gap is 0.98 eV with the supercell's settings. These values leave out spin–orbit coupling, which narrows the ground state's gap by 0.16 eV. Unless it is said below, a deep level stays put while those edges move, so its depth changes by that edge's shift.", "No negative state was found to be stable in the gap (though the crossing (0/−1) lies only 0.16 eV inside the conduction band).", "At a charge of +1, with three unpaired electrons and 84% of the atoms' spin on one Co, it has 4 Te at 2.58 Å, where Cu had 4 Te at 2.56 Å. At a charge of 0, with two unpaired electrons and 95% of the atoms' spin on one Co, it has 4 Te at 2.57 Å, where Cu had 4 Te at 2.56 Å.", "At a charge of +1 the defect can capture an electron from the conduction-band bottom, which frees 1.10 eV. The atoms then move, by 2.9 amu^½ Å in mass-weighted distance, and give 0.14 eV to phonons, so the emission peaks at 0.96 eV. Of that relaxation, 0.02 eV is the correction for the cell's size, mostly for the ions' polarisation beyond it. The motion and its forces are only those within the cell. By the forces that set off that motion, the phonons' mean energy is 20 meV, and so the Huang–Rhys factor is 7.1. That makes the band 0.12 eV wide at half its height in the cold, and 0.20 eV at 300 K. The two states' parabolas cross 1.7 eV up, which is the classical barrier to capture without light. Any error in HSE06's gap passes into these energies. Stiff modes rule the phonons' mean energy, so the Huang–Rhys factor is a lower bound. This isn't the light of a transition within Co's own d or f shells, which wasn't calculated. In our tests in GaN, this method's emission peaks were 0.15 to 0.9 eV too low.", "These numbers aren't settled, and are only for information. With the Fermi level at the valence-band top, the formation energy came out at 2.09 eV at a charge of +2.", "With the Fermi level at the valence-band top, the formation energy is 2.77 eV at a charge of +4. By these runs that charge is never stable, and in a larger cell the defect may not keep it."]}, "run_times": {"this_property": ["Our DFT code, r²SCAN single point, 2 runs (8 atoms): 13 s (4×4×4 k-mesh) and 22 s (200 k-points) on 4 vCPUs.", "Our DFT code, r²SCAN single point with band energies, 3 runs (8 atoms): from 12 s (5×5×5 k-mesh, bands at 4 k-points) to 27 s (4×4×4 k-mesh, bands at 62 k-points) on 4 vCPUs (AMD EPYC), summing to 55 s.", "Our DFT code, HSE06 single point with band energies (8 atoms, 75 k-points, bands at 4 k-points): 96 s on 16 vCPUs (AMD EPYC).", "Our DFT code, r²SCAN DFPT Γ-point phonons, permittivity and Born charges with their ground state (8 atoms, 5×5×5 k-mesh, 8×8×8 k-mesh for the density and further k-points of its own for the field's response): 89 s on 16 vCPUs (AMD EPYC).", "pydefect, finite-size charge corrections, 32 runs: 2 to 3 s each on 4 vCPUs, summing to 78 s.", "Its runs, timed or not, include those on the perfect crystal, and any on an element, but not those behind its hull of competing phases."]}}